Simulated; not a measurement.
{"formula": "Zn2Si2SbAs3", "space_group": "C2", "property": "point defect", "of": {"defect": "Tb on Zn's site"}, "method": {"name": "r²SCAN supercell at one k-point, searched from several starting structures in PBEsol, corrected for its size, and set against HSE06's band edges, with the 4f electrons of Tb held in the core, as many as Tb³⁺ has", "program": "VASP 6.6.1, with our DFT code for the band edges and the permittivity, and pydefect 0.10.1 for the correction", "known_error": "This sort of defect wasn't checked systematically, but donors' levels deeper than 0.1 eV were 0.4 eV from measured ones on average, and anion vacancies' 0.6 eV; any level at which the 4f shell of Tb gains or loses an electron is missing, and so is any charge that needs one; formation energies were 0.5 eV off for Schottky and Frenkel pairs, nearly all in halides, and a like calculation of neutral oxygen vacancies was 0.8 eV off."}, "notes": ["Charges from +1 to −3 were calculated, in a supercell of 48 atoms whose images lie 10.6 Å apart. There, at one mean-value k-point, away from Γ, VASP relaxed 20 defect structures with PBEsol, and then, with r²SCAN, the best at each charge that the defect held. A relaxation stops, often at its first step in the second functional, once it is predicted to gain under 4 meV more in the first or 8 meV in the second, and that gain is counted. One that runs out of steps may have up to 50 meV left. The size correction (after Kumagai and Oba) uses a static permittivity of 13.1 to 13.9 by axis.", "The 4f electrons of Tb are held in the core, so any band edge, level or trapping that they would bring is left out."], "caution": "Some of these results are doubtful; see the notes after them.", "structure": {"cell": {"a": 12.498, "b": 5.71, "c": 5.738, "beta": 116.67}, "sites": [["Zn", "4c", 0.1306, 0, 0.8673], ["Si", "4c", 0.1291, 0.5255, 0.3906], ["Sb", "2a", 0, 0.2702, 0], ["As", "2b", 0, 0.755, 0.5], ["As", "4c", 0.2499, 0.2658, 0.7359]], "relaxed_in": "r²SCAN", "starting_structure": "a calculated one, made by putting other elements into a structure from the Materials Project or the Crystallography Open Database and relaxing it with the learned potential PET-OMat"}, "values": {"host_band_gap_eV": 1.38, "stable_charges": [1, 0, -1], "transition_levels": [{"charges": "+1/0", "above_valence_band_eV": 1.16, "below_conduction_band_eV": 0.22}, {"charges": "0/-1", "above_valence_band_eV": 1.34, "below_conduction_band_eV": 0.04}], "formation_energy_with_fermi_level_at_valence_band_top_eV": {"+1": 1.75, "0": 2.91, "-1": 4.25, "-2": 6.17, "-3": 7.82}, "formation_energy_with_fermi_level_in_mid_gap_eV": 2.44, "growth_for_these_energies": {"favours_the_defect": "most", "chemical_potentials_from_elements_at_0_K_eV": {"Tb": -3.24, "Zn": -0.29}, "in_equilibrium_with": ["the phases into which the crystal would decompose, in its place", "elemental Sb", "elemental Si", "solid ZnSb₂ (structure by analogy)", "solid ZnSiAs₂ from the Materials Project", "solid TbAs from the Materials Project"]}, "unpaired_electrons_outside_4f_shells": {"+1": 0, "0": 1, "-1": 0}, "capture_of_a_carrier": {"charge_before": 0, "captures": "hole", "zero_phonon_line_eV": 1.16, "relaxation_energy_eV": 0.29, "mean_phonon_energy_meV": 29, "huang_rhys_factor": 9.9, "classical_barrier_to_nonradiative_capture_eV": 0.66, "emission_peak_if_radiative_eV": 0.87, "emission_width_at_300_K_eV": 0.3}}, "ground_state": {"method": "r²SCAN", "program": "our DFT code", "energy_above_hull_meV_per_atom": 32, "magnetic_order": "none"}, "notes_on_the_results": {"notes": ["Aligned by the mean electrostatic potential, HSE06's valence-band top lies 0.21 eV below r²SCAN's, and its conduction-band bottom 0.15 eV above r²SCAN's, whose gap is 1.02 eV with the supercell's settings. These values leave out spin–orbit coupling, which narrows the ground state's gap by 0.09 eV. Unless it is said below, a deep level stays put while those edges move, so its depth changes by that edge's shift.", "At a charge of +1, it has 3 As at 2.71 to 2.74 Å, 1 Zn at 3.20 Å, 2 Si at 3.24 Å and 1 Sb at 3.26 Å, where Zn had 3 As at 2.44 to 2.48 Å and 1 Sb at 2.60 Å, and lies 1.0 Å off the site. At a charge of 0, with one unpaired electron and 45% of the atoms' spin on one Tb and one As, it has 3 As at 2.73 to 2.77 Å, 2 Si at 2.95 to 3.32 Å, 1 Zn at 3.24 Å and 1 Sb at 3.25 Å, where Zn had 3 As at 2.44 to 2.48 Å and 1 Sb at 2.60 Å, and lies 1.0 Å off the site. At a charge of −1, it has 3 As at 2.72 to 2.83 Å, 1 Si at 2.85 Å and 1 Sb at 3.17 Å, where Zn had 3 As at 2.44 to 2.48 Å and 1 Sb at 2.60 Å, and lies 0.8 Å off the site.", "At a charge of −3 it or the atoms near it can rearrange, but the best such structure that was found misses being stable by 0.80 eV where it comes nearest: it has 3 As at 2.74 to 2.89 Å, 2 Si at 2.90 to 2.98 Å, 1 Sb at 3.06 Å and 1 Zn at 3.30 Å, where Zn had 3 As at 2.44 to 2.48 Å and 1 Sb at 2.60 Å, and lies 0.9 Å off the site, and one As atom has moved 1.0 Å away from the defect's site.", "These energies put the crystal 32 meV per atom above its competing phases of other formulas, so it is taken as level with them, which narrows the chemical potentials' range or fixes them.", "At a charge of 0 the defect can capture a hole from the valence-band top, which frees 1.16 eV. The atoms then move, by 3.7 amu^½ Å in mass-weighted distance, and give 0.29 eV to phonons, so the emission peaks at 0.87 eV. By the forces that set off that motion, the phonons' mean energy is 29 meV, and so the Huang–Rhys factor is 9.9. That makes the band 0.21 eV wide at half its height in the cold, and 0.30 eV at 300 K. The two states' parabolas cross 0.66 eV up, which is the classical barrier to capture without light. Any error in HSE06's gap passes into these energies. Stiff modes rule the phonons' mean energy, so the Huang–Rhys factor is a lower bound. This isn't the light of a transition within Tb's own d or f shells, which wasn't calculated. In our tests in GaN, this method's emission peaks were 0.15 to 0.9 eV too low.", "At a charge of −2, where it isn't stable, the last carriers may be the band's own, which only so small a cell holds near the defect. The level (0/−1) lies inside r²SCAN's own conduction band, and would leave the gap if it moved with that edge to HSE06's. The level (0/−1) lies so near the conduction-band bottom that the charge −1 may not be stable. The charge 0 is stable by only 0.09 eV, which is within this method's error, so it may not be stable at all. Only the nearest neighbours are listed, so longer bonds may be left out.", "The remaining notes are on the crystal's structure and ground state.", "Without spin–orbit coupling, a narrow gap in r²SCAN of a compound of Sb, Te, Hg or Tl can be too wide as well as too narrow."]}, "run_times": {"this_property": ["Our DFT code, r²SCAN single point (8 atoms, 48 k-points): 6 s on 4 vCPUs (AMD EPYC 9R45).", "Our DFT code, HSE06 single point with band energies (8 atoms, 75 k-points, bands at 2 k-points): 1.7 min on 16 vCPUs (AMD EPYC).", "Our DFT code, r²SCAN single point with band energies (8 atoms, 5×5×5 k-mesh, bands at 4 k-points): 13 s on 4 vCPUs (Intel Xeon 6975P-C).", "Our DFT code, r²SCAN DFPT Γ-point phonons, permittivity and Born charges with their ground state (8 atoms, 128 k-points, 432-point k-mesh for the density and further k-points of its own for the field's response): 4.8 min on 16 vCPUs (AMD EPYC).", "pydefect, finite-size charge corrections, 23 runs: 2 to 3 s each on 4 vCPUs (AMD EPYC), summing to 64 s.", "Its runs, timed or not, include those on the perfect crystal, and any on an element, but not those behind its hull of competing phases."]}}